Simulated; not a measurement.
{"conductor": "NiSi2 (fluorite)", "boundary": "Σ25 (430)[001] symmetric tilt boundary", "disorientation_deg": 16.3, "series": ["The resistance of grain boundaries in NiSi2 (fluorite): symmetric tilt about [001]", "The resistance of the Σ25 (430)[001] symmetric tilt boundary in cubic conductors"], "method": "Landauer transmission at zero bias between two semi-infinite perfect crystals, from plane-wave PAW DFT in our DFT code, in r²SCAN, PBEsol and LAK (the meta-GGA of Lebeda, Aschebrock and Kümmel), all on one structure. The junction's potential comes from a slab of 297 atoms, with about 15 Å or more of each crystal, k-points that span 57 Å or more, Fermi–Dirac occupations at 300 K and no search for lower electronic states. Each crystal's potential comes from a bulk run of its own. The plane waves fade out smoothly around 480 eV in r²SCAN, 360 eV in PBEsol and 570 eV in LAK. The conductance per area, G, is averaged over the electrons' energies at 300 K, with the atoms at rest, and is summed over 1,028 inequivalent k-points in r²SCAN, which the program refined. With G₁ and G₂ the perfect crystals' ballistic conductances, the specific resistance is 1/G − (1/G₁ + 1/G₂)/2, a formula that takes the arriving electrons' directions to be randomised. 1 fΩ m² is 10⁻¹⁵ Ω m². In r²SCAN, PBEsol and LAK we left out the program's second self-consistent run, at 300 K and on refined k-points.", "structure_found_by": "The clean boundary is flat, ordered and at 0 K. 4,946 trials on interatomic potentials, ranked by the learned potential PET-MAD, proposed its forms, at the crystal's own composition. r²SCAN relaxed the best in a periodic bicrystal, whose boundaries are about 11 Å apart, and this is the lowest that ended soundly, or the simplest that ties with it. It was then set between two perfect crystals at r²SCAN's lattice, which were held at the offset of that bicrystal's grains, and r²SCAN relaxed the 23 Å between them again, in a slab with about 7 Å or more of each.", "tests": "On 15 ordered grain boundaries in 11 conductors, 25 Å of each crystal in the slab changed the resistance by at most 0.5%. Relaxing a region about 10 Å thicker around each of those boundaries changed its resistance by at most 2%. As a second code, SIESTA with TBtrans repeated 200 of our smaller ordered boundaries in PBEsol, on the same structures and by the same formula. Of those, 95 had a guest, and 183 were drawn at random. It gave no result on 2 more. Our DFT code's whole resistance differed from SIESTA's by a median 1.3%, and by at most 20%.", "lab_check": "We found no usable measurement of the resistance of a boundary or fault in such a compound. On elemental metals' clean boundaries this method missed its lab check, as in earlier studies, since real polycrystals resisted up to several times as much.", "doubts": ["Some of these results are doubtful; see the notes after them."], "results": {"r²SCAN": {"specific_resistance_fOhm_m2": 2.81, "conductance_per_fOhm_m2": 0.2142, "perfect_crystal's_ballistic_conductance_per_fOhm_m2": 0.539, "percent_of_channels_reflected": 60.2, "program's_estimate_of_the_k_sum's_error_in_the_conductance_percent": 0.8}, "PBEsol": {"specific_resistance_fOhm_m2": 2.4, "conductance_per_fOhm_m2": 0.2418, "perfect_crystal's_ballistic_conductance_per_fOhm_m2": 0.575, "percent_of_channels_reflected": 58.0, "program's_estimate_of_the_k_sum's_error_in_the_conductance_percent": 0.8}, "LAK": {"specific_resistance_fOhm_m2": 3.08, "conductance_per_fOhm_m2": 0.2, "perfect_crystal's_ballistic_conductance_per_fOhm_m2": 0.522, "percent_of_channels_reflected": 61.7, "program's_estimate_of_the_k_sum's_error_in_the_conductance_percent": 0.8}}, "range_across_methods_as_percent_of_their_mean": 24.9, "resistivity_that_one_such_boundary_across_a_line_every_10_nm_would_add_uOhm_cm": {"r²SCAN": 28.1, "PBEsol": 24.0, "LAK": 30.8}, "copper_calculated_likewise": {"boundary": "Σ5 (210)[001] symmetric tilt boundary", "specific_resistance_fOhm_m2": {"r²SCAN": 0.142, "PBEsol": 0.14, "LAK": 0.146}, "this_boundary's_over_that": {"r²SCAN": 20, "PBEsol": 17, "LAK": 21}}, "the_boundary": {"about": "In r²SCAN, for the clean boundary in the periodic bicrystal. A bond joins unlike atoms within 2.92 Å. An atom is disturbed if its neighbours lie, as a root mean square, over a tenth of the shortest bond from their places in either grain. The grains are distorted even in their middles, so the bicrystal's two boundaries interact. ", "lattice_constants_A": [5.386, 5.386, 5.386], "energy_J_m2": 0.871, "excess_volume_A3_per_A2": 0.16, "repeat's_area_A2": 72.5, "the_boundary's_plane_is": "no mirror or glide plane", "disturbed_atoms_per_nm2": 42.7, "net_bonds_missing_per_nm2": 6.9, "shortest_distances_A": {"bicrystal": {"Ni–Ni": 2.84, "Ni–Si": 2.2, "Si–Si": 2.27}, "bulk": {"Ni–Ni": 3.81, "Ni–Si": 2.33, "Si–Si": 2.69}}}, "its_electrons": {"method": "r²SCAN", "percent_reflected_at_0.15_eV_below_the_Fermi_level_at_it_and_0.15_eV_above": [60, 60, 62], "least_and_most_Bader_charge_e": {"between_the_crystals": {"Ni": [-1.26, -0.68], "Si": [0.24, 0.58]}, "in_the_lower_crystal": {"Si": 0.49, "Ni": -0.99}}}, "structure": {"repeat_in_the_plane_A": [[5.3861, 0.0, 0.0], [2.693, 13.4652, 0.0]], "lower_crystal": {"fills_the_heights_below_A": -0.097, "vectors_A": [[-5.3861, 0.0, 0.0], [2.693, -13.4652, 0.0], [0.0, 3.7703, 0.5386]], "atoms_A": [["Ni", 5.432, 5.785, 5.962], ["Si", 6.779, 5.516, 7.847], ["Si", 9.472, 4.977, 11.617]]}, "atoms_between_A": [["Ni", 2.739, 4.704, 0.028], ["Si", 4.082, 6.586, 0.292], ["Si", 1.397, 6.586, 0.292], ["Ni", 2.74, 8.471, 0.571], ["Si", 4.092, 10.349, 0.84], ["Si", 6.774, 10.348, 0.841], ["Ni", 2.739, 12.227, 1.115], ["Si", 1.398, 0.642, 1.378], ["Si", 4.083, 0.643, 1.377], ["Ni", 5.434, 2.529, 1.634], ["Si", 1.387, 4.422, 1.888], ["Si", 4.095, 4.422, 1.887], ["Ni", 5.433, 6.307, 2.166], ["Si", 6.782, 8.188, 2.447], ["Si", 4.084, 8.187, 2.447], ["Ni", 5.432, 10.062, 2.726], ["Si", 6.787, 11.935, 3.005], ["Si", 4.082, 11.936, 3.003], ["Ni", 2.743, 0.35, 3.266], ["Si", 4.08, 2.242, 3.497], ["Si", 1.408, 2.245, 3.495], ["Ni", 2.745, 4.141, 3.737], ["Si", 4.082, 6.026, 4.037], ["Si", 1.402, 6.024, 4.033], ["Ni", 2.739, 7.903, 4.325], ["Si", 4.095, 9.776, 4.618], ["Si", 6.775, 9.779, 4.611], ["Ni", 2.742, 11.645, 4.907], ["Si", 1.4, 0.055, 5.142], ["Si", 4.092, 0.062, 5.143], ["Ni", 5.441, 1.953, 5.352], ["Si", 1.377, 3.858, 5.588], ["Si", 4.113, 3.851, 5.591], ["Ni", 5.432, 5.744, 5.903], ["Si", 4.098, 7.634, 6.201], ["Si", 6.782, 7.632, 6.206], ["Ni", 5.437, 9.503, 6.498], ["Si", 4.078, 11.361, 6.809], ["Si", 6.807, 11.351, 6.817], ["Ni", 5.446, 13.23, 7.026], ["Si", 1.408, 1.646, 7.213], ["Si", 4.075, 1.67, 7.22], ["Ni", 2.742, 3.563, 7.385], ["Si", 1.438, 5.476, 7.738], ["Si", 4.068, 5.455, 7.775], ["Ni", 2.76, 7.367, 8.05], ["Si", 6.797, 9.243, 8.41], ["Si", 4.128, 9.246, 8.445], ["Ni", 2.761, 11.079, 8.735], ["Si", 4.111, 12.912, 8.937], ["Si", 6.744, 12.89, 8.953], ["Ni", 5.417, 1.316, 9.035], ["Si", 1.336, 3.264, 9.202], ["Si", 4.131, 3.295, 9.274], ["Ni", 5.474, 5.183, 9.541], ["Si", 4.223, 7.134, 9.847], ["Si", 6.83, 7.122, 9.965], ["Ni", 5.508, 8.973, 10.26], ["Si", 6.836, 10.758, 10.774], ["Si", 4.034, 10.705, 10.795], ["Ni", 5.403, 12.644, 10.867], ["Si", 4.044, 1.093, 10.894], ["Si", 1.347, 1.069, 10.913], ["Ni", 2.679, 2.884, 10.925], ["Si", 1.701, 4.954, 11.148], ["Si", 3.479, 6.335, 11.859], ["Ni", 5.218, 4.819, 12.336], ["Si", 1.216, 3.003, 12.656], ["Si", 4.04, 2.973, 12.676], ["Si", 4.042, 12.634, 12.776], ["Ni", 5.366, 1.02, 12.776], ["Si", 6.712, 12.623, 12.789], ["Ni", 2.689, 10.725, 12.832], ["Si", 6.573, 8.875, 13.195], ["Si", 4.12, 8.895, 13.255], ["Ni", 2.661, 7.172, 13.773], ["Si", 1.302, 5.283, 14.005], ["Si", 3.912, 5.21, 14.112], ["Ni", 2.603, 3.284, 14.466], ["Si", 3.969, 1.359, 14.583], ["Si", 1.325, 1.339, 14.603], ["Ni", 5.36, 12.897, 14.708], ["Si", 6.757, 11.011, 14.843], ["Si", 3.951, 11.03, 14.864], ["Ni", 5.346, 9.261, 15.331], ["Si", 6.677, 7.395, 15.566], ["Si", 4.003, 7.4, 15.582], ["Ni", 5.336, 5.487, 15.923], ["Si", 4.016, 3.579, 16.223], ["Si", 1.244, 3.588, 16.226], ["Ni", 5.326, 1.649, 16.442], ["Si", 4.013, 13.217, 16.613], ["Si", 6.669, 13.216, 16.621], ["Ni", 2.651, 11.367, 16.828], ["Si", 4.0, 9.511, 17.163], ["Si", 6.683, 9.514, 17.166], ["Ni", 2.644, 7.637, 17.476], ["Si", 1.313, 5.76, 17.758], ["Si", 3.975, 5.762, 17.76], ["Ni", 2.645, 3.862, 18.072], ["Si", 1.303, 1.962, 18.285], ["Si", 3.977, 1.956, 18.292], ["Ni", 2.639, 0.071, 18.516], ["Si", 3.983, 11.651, 18.747], ["Si", 6.693, 11.652, 18.742], ["Ni", 5.338, 9.787, 19.063], ["Si", 3.995, 7.916, 19.339], ["Si", 6.681, 7.916, 19.338], ["Ni", 5.337, 6.03, 19.624], ["Si", 4.004, 4.144, 19.909], ["Si", 1.286, 4.145, 19.911], ["Ni", 5.338, 2.25, 20.15], ["Si", 3.987, 0.362, 20.399], ["Si", 1.299, 0.361, 20.4], ["Ni", 2.642, 11.943, 20.636], ["Si", 6.679, 10.073, 20.939], ["Si", 3.997, 10.074, 20.938], ["Ni", 2.646, 8.194, 21.215], ["Si", 1.303, 6.315, 21.49], ["Si", 3.989, 6.316, 21.491], ["Ni", 2.646, 4.427, 21.77], ["Si", 1.299, 2.539, 22.023], ["Si", 3.992, 2.539, 22.024], ["Ni", 2.646, 0.654, 22.284], ["Si", 3.984, 12.237, 22.541], ["Si", 6.692, 12.236, 22.543], ["Ni", 5.338, 10.362, 22.819], ["Si", 3.993, 8.479, 23.095], ["Si", 6.686, 8.48, 23.096]], "upper_crystal": {"fills_the_heights_above_A": 23.22, "vectors_A": [[5.3861, 0.0, 0.0], [-2.693, 13.4652, 0.0], [0.0, -3.7703, 0.5386]], "atoms_A": [["Ni", 2.647, 7.68, 17.43], ["Si", 1.301, 7.949, 19.315], ["Si", -1.392, 8.488, 23.085]]}}, "notes_on_the_results": {"doubts": ["An atom moved by 0.5 Å in the last relaxation, so this form differs from the bicrystal's.", "In the transmission's longer slab r²SCAN leaves a force of 0.13 eV/Å on a relaxed atom."]}, "run_times": ["r²SCAN relaxation between two leads, in our DFT code (207 atoms): 458 s on 32 vCPUs (AMD EPYC).", "r²SCAN transmission in our DFT code (297 atoms): 718 s on one H100.", "PBEsol transmission in our DFT code (297 atoms): 579 s on one H100.", "LAK transmission in our DFT code (297 atoms): 907 s on one H100."]}